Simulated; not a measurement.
{"formula": "Cd4TeSe3", "space_group": "R3m", "property": "point defect", "of": {"defect": "N on Te's site"}, "method": {"name": "r²SCAN+rVV10 supercell at one k-point, searched from several starting structures in PBEsol, corrected for its size, and set against HSE06's band edges", "program": "VASP 6.6.1, with our DFT code for the band edges and the permittivity, and pydefect 0.10.1 for the correction", "known_error": "Twenty-four acceptors' levels were 0.26 eV from measured ones on average, and mostly too deep; formation energies were 0.5 eV off for Schottky and Frenkel pairs, nearly all in halides, and a like calculation of neutral oxygen vacancies was 0.8 eV off."}, "notes": ["N₂ is taken as no richer than at 1000 K and 1 bar, and all else is at 0 K.", "Only the nearest neighbours are listed, so longer bonds may be left out.", "The remaining notes are on the crystal's structure and ground state.", "The ground state's two gaps alone don't show whether spin–orbit coupling has inverted the bands.", "With spin–orbit coupling a gap in r²SCAN+rVV10 is usually too narrow, unless the bands are inverted, so it needn't be nearer the real one than the gap without."], "caution": "Some of these results are doubtful; see the notes after them.", "values": {"host_band_gap_eV": 0.92, "stable_charges": [0, -1], "transition_levels": [{"charges": "0/-1", "above_valence_band_eV": 0.09, "below_conduction_band_eV": 0.83, "kind": "shallow acceptor"}], "formation_energy_with_fermi_level_at_valence_band_top_eV": {"0": 2.87, "-1": 2.95}, "formation_energy_with_fermi_level_in_mid_gap_eV": 2.49, "growth_for_these_energies": {"favours_the_defect": "most", "chemical_potentials_from_elements_at_0_K_eV": {"N": -1.03, "Te": -1.03}, "in_equilibrium_with": ["the phases into which the crystal would decompose, in its place", "elemental Cd", "N₂ gas at 1000 K and 1 bar", "solid CdSe from the Materials Project"]}}, "structure": {"cell": {"a": 4.388, "c": 42.991}, "sites": [["Cd", "3a", 0, 0, 0], ["Cd", "3a", 0, 0, 0.2419], ["Cd", "3a", 0, 0, 0.4943], ["Cd", "3a", 0, 0, 0.747], ["Te", "3a", 0, 0, 0.3074], ["Se", "3a", 0, 0, 0.0612], ["Se", "3a", 0, 0, 0.5559], ["Se", "3a", 0, 0, 0.8085]], "relaxed_in": "r²SCAN+rVV10", "starting_structure": "a calculated one from the Alexandria database"}, "ground_state": {"method": "r²SCAN+rVV10", "program": "our DFT code", "energy_above_hull_meV_per_atom": 14, "magnetic_order": "none"}, "notes_on_the_results": {"notes": ["Charges from +1 to −1 were calculated, in a supercell of 56 atoms whose images lie 11.6 Å apart. There, at one mean-value k-point, away from Γ, VASP relaxed six defect structures with PBEsol, and then, with r²SCAN+rVV10, the best at each charge that the defect held. A relaxation stops, often at its first step in the second functional, once it is predicted to gain under 4 meV more in the first or 8 meV in the second, and that gain is counted. One that runs out of steps may have up to 50 meV left. The size correction (after Kumagai and Oba) uses a static permittivity of 9.8 to 10.0 by axis, from our DFT code's perturbation theory with r²SCAN. That functional gives this crystal a direct gap of only 0.53 eV, so the permittivity is a rough one, from a coarse k-mesh that avoids the points of high symmetry.", "Aligned by the mean electrostatic potential, HSE06's valence-band top lies 0.22 eV below r²SCAN+rVV10's, and its conduction-band bottom 0.23 eV above r²SCAN+rVV10's, whose gap is 0.46 eV with the supercell's settings. These values leave out spin–orbit coupling, which narrows the ground state's gap by 0.26 eV. Unless it is said below, a deep level stays put while those edges move, so its depth changes by that edge's shift.", "The level (0/−1) is shallow: no deeper state of its hole was found by a search that began in PBEsol, and a hydrogen-like model with a calculated band mass of 0.62 free-electron masses binds it by roughly 0.086 eV.", "At a charge of −1, it has 4 Cd at 2.18 Å, where Te had 4 Cd at 2.77 to 2.82 Å.", "These energies put the crystal 14 meV per atom above its competing phases of other formulas, which is within the functional's error, so it is taken as level with them, which narrows the chemical potentials' range or fixes them.", "With the Fermi level at the valence-band top, the formation energy is 3.77 eV at a charge of +1. By these runs that charge is never stable, and in a larger cell the defect may not keep it.", "The remaining notes are on the crystal's structure and ground state.", "Another structure of this formula, one from the Materials Project in space group Pmm2, lies 6 meV per atom below the crystal.", "In r²SCAN+rVV10, a gap as narrow as this crystal's is often half the real one, or less."]}, "run_times": {"this_property": ["Our DFT code, r²SCAN single point, 2 runs (8 atoms): 10 s (49 k-points) and 12 s (196 k-points) on 4 vCPUs (AMD EPYC).", "Our DFT code, r²SCAN single point with band energies, 3 runs (8 atoms): from 11 s (100 k-points, bands at 4 k-points) to 22 s (98 k-points, bands at 59 k-points) on 4 vCPUs (AMD EPYC), summing to 45 s.", "Our DFT code, HSE06 single point (8 atoms, 100 k-points): 40 min on 16 vCPUs (AMD EPYC).", "Our DFT code, r²SCAN DFPT permittivity and Born charges with their ground state (8 atoms, 49 k-points): 7.3 min on 4 vCPUs (AMD EPYC).", "Our DFT code, r²SCAN DFPT Γ-point phonons with their ground state (8 atoms, 49 k-points): 9.7 min on 16 vCPUs (AMD EPYC).", "pydefect, finite-size charge corrections, 6 runs: 2 to 3 s each on 4 vCPUs (AMD EPYC), summing to 14 s.", "Its runs, timed or not, include those on the perfect crystal, and any on an element, but not those behind its hull of competing phases."]}}